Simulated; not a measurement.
{"formula": "Ti10AuSb5", "space_group": "I422", "property": "Mössbauer parameters", "of": {"nucleus": "121Sb"}, "method": {"name": "r²SCAN", "program": "dft", "known_error": "In our tests its isomer shifts missed 16 measured ones by 0.5 mm/s on average, and its quadrupole couplings missed 83 measured ones of various elements, three of them Sb's, by 10% in the median."}, "notes": ["The parameters are for atoms at rest. Velocities are for the γ ray of 37.13 keV. The coupling is eQVzz, for the ground level's tabulated quadrupole moment Q of −543 mb (Stone, IAEA, INDC(NDS)-0833, 2021). A site's number counts its element's sites in the structure's order.", "The isomer shift is against InSb, from the density at the nucleus by a straight line that is fitted to the measured shifts of 16 sites. In our tests that line put InSb itself at +0.47 mm/s, and not at zero. How well it ranks similar crystals hasn't been tested.", "Spin–orbit coupling is left out, which can move the gradients at and beside Au and Sb. In our tests it moved some heavy elements' by next to nothing, and Bi's in Bi₂Se₃ by over half."], "structure": {"cell": {"a": 10.498, "c": 5.317}, "sites": [["Ti", "4c", 0, 0.5, 0], ["Ti", "16k", 0.0768, 0.2262, 0.7479], ["Au", "2a", 0, 0, 0], ["Sb", "2b", 0, 0, 0.5], ["Sb", "8j", 0.3365, 0.8365, 0.25]], "relaxed_in": "r²SCAN", "starting_structure": "a guess, made by putting other elements into another crystal's structure, and relaxing or resizing it with learned potentials"}, "values": {"sites": {"Sb1": {"isomer_shift_mm_per_s": 2.42, "quadrupole_coupling_mm_per_s": -5.77, "Vzz_1e21_V_per_m2": 13.2, "asymmetry": 0, "Vzz_axis": "along c (towards a neighbouring Au)"}, "Sb2": {"isomer_shift_mm_per_s": 2.31, "quadrupole_coupling_mm_per_s": -5.74, "Vzz_1e21_V_per_m2": 13.1, "asymmetry": 0.5, "Vzz_axis": "along c"}}, "mean_isomer_shift_mm_per_s": 2.33}, "ground_state": {"method": "r²SCAN", "program": "dft", "energy_above_hull_meV_per_atom": 0, "magnetic_order": "none"}, "notes_on_the_results": {"notes": ["By Löwdin's projections, Sb1's valence shell holds 1.53 s and 3.87 p electrons, of which the p orbital along the axis of Vzz holds 1.24 electrons, and the two across it 1.32 each on average; Sb2's valence shell holds 1.52 s and 3.89 p electrons, of which the p orbital along the axis of Vzz holds 1.26 electrons, and the two across it 1.32 each on average. These counts move charge from anions to cations, so they compare only between sites with like neighbours, and to about 0.03 electron. In our tests an imbalance of under 0.2 electron followed the gradient poorly. In a few test crystals an s electron was worth about −19 mm/s of shift, and a p electron +1."]}, "run_times": {"this_property": ["r²SCAN single point with electric field gradients (16 atoms, 648 k-points): 33 s on 16 vCPUs (AMD EPYC).", "r²SCAN single point with electric field gradients (16 atoms, 320 k-points): 53 s on 4 vCPUs (AMD EPYC).", "r²SCAN single point (16 atoms, 320 k-points): 73 s on 4 vCPUs (AMD EPYC).", "Together these used 17 vCPU-minutes."]}}